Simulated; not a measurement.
{"formula": "In2BP3O12", "space_group": "P6_3/m", "property": "relaxed structure and ground state", "method": {"name": "r²SCAN", "program": "dft", "in_general": "The crystal is relaxed with density functional theory in a plane-wave PAW code, using r²SCAN, a meta-GGA functional, with spin. DFT starts from a learned potential's guess (PET-MAD or PET-OMat) where that lies near the starting structure, and from the starting structure too where the guess goes far. A few collinear magnetic orders are tried wherever a moment survives, and the relaxation keeps the starting symmetry unless such an order lowers it. All this is at 0 K, for perfectly ordered crystals, without zero-point energy, spin–orbit coupling, a Hubbard U or long-range dispersion forces."}, "structure": {"cell": {"a": 8.205, "c": 7.8}, "sites": [["In", "4f", "1/3", "2/3", 0.0447], ["B", "2a", 0, 0, 0.25], ["P", "6h", 0.3501, 0.0417, 0.25], ["O", "6h", 0.0612, 0.1878, 0.25], ["O", "6h", 0.1244, 0.5131, 0.25], ["O", "12i", 0.1542, 0.735, 0.5866]], "relaxed_in": "r²SCAN", "starting_structure": "a measured one from the Crystallography Open Database", "before_relaxation": {"space_group": "P6_3/m", "cell": {"a": 8.17, "c": 7.737}, "sites": [["In", "4f", "1/3", "2/3", 0.0442], ["B", "2a", 0, 0, 0.25], ["P", "6h", 0.3506, 0.0417, 0.25], ["O", "6h", 0.0611, 0.188, 0.25], ["O", "6h", 0.1251, 0.5137, 0.25], ["O", "12i", 0.1539, 0.7338, 0.5866]]}}, "values": {"volume_Å3_per_atom": 12.63, "density_g_per_cm3": 3.84, "formation_energy_eV_per_atom": -2.318, "cohesive_energy_eV_per_atom": 5.39, "band_gap_eV": 4.86, "least_direct_gap_eV": 4.86, "magnetic_order": "none"}, "measured": ["Measured at an unlisted temperature: a = 8.170 Å and c = 7.737 Å (Zhang et al., Journal of Solid State Chemistry, 2010; COD 1563587). The relaxed volume is 1.7% larger. In the measured cell, the relaxed fractional coordinates put every atom within 0.01 Å of its measured place."], "notes_on_the_results": {"notes": ["Relaxed In₂BP₃O₁₂: space group P6_3/m, 36 atoms in the primitive cell, 12.63 Å³ per atom, 3.84 g/cm³", "Neighbours: In has 6 O (3 at 2.09 and 3 at 2.22 Å) [InO₆ octahedron, angles 74 to 98°]. B has 3 O at 1.36 Å. P has 4 O (2 at 1.51, 1 at 1.55 and 1 at 1.59 Å). O1 has 1 B at 1.36 Å and 1 P at 1.59 Å (B–O–P 134°). O2 has 1 P at 1.55 Å and 2 In at 2.22 Å. O3 has 1 P at 1.51 Å and 1 In at 2.09 Å (P–O–In 141°). The shortest In–In distance is 3.20 Å.", "Formation energy: −2.318 eV per atom, from tetragonal In (space group I4/mmm), α-rhombohedral B (space group R-3m), black P (space group Cmce; measured enthalpies usually start from red P or else from white P, which lies higher) and O₂ molecules.", "Magnetism: no moments survive from a start with parallel spins.", "Band gap (r²SCAN): 4.86 eV, direct, at Γ."]}, "run_times": {"this_calculation": ["The learned potential PET-MAD, first guess at the structure, which DFT may not use (36 atoms): 11 s on 4 vCPUs (AMD EPYC).", "r²SCAN single point (36 atoms, 3×3×3 k-mesh, spin-polarised): 20 s on 4 vCPUs (AMD EPYC).", "r²SCAN single point (36 atoms, 5×5×5 k-mesh): 8 s on 16 vCPUs (AMD EPYC).", "r²SCAN relaxation (36 atoms, 3×3×3 k-mesh, 6 steps): 10 s on 16 vCPUs (AMD EPYC).", "r²SCAN single point with band energies (36 atoms, 3×3×3 k-mesh, bands at 48 k-points): 15 s on 16 vCPUs (AMD EPYC).", "r²SCAN single point with band energies (36 atoms, 3×3×3 k-mesh, bands at 3 k-points): 13 s on 4 vCPUs (AMD EPYC).", "Together these used 12 vCPU-minutes."]}}